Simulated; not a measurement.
{"formula": "Sr2Zn3AlGe4", "space_group": "P-4m2", "property": "optical response and colour of a metal", "method": {"name": "r²SCAN", "program": "dft", "known_error": "In our tests on 21 metals, its reflectance near 633 nm missed the measured one by 4 percentage points in the median, but by 19 to 28 in copper, TiN and AuAl₂, and in an earlier test by 38 in VN."}, "notes": ["The spectrum is that of independent particles, without local fields or spin–orbit coupling. The free electrons' damping isn't calculated, but taken as 0.1 eV. The transitions between bands are smeared by 0.1 eV, and their lifetimes, which would smooth peaks and dips, are left out.", "A reflectance is a flat surface's at normal incidence, and the colour is that of its mirror reflection in daylight. They and ε are means over polarisations. The film is free-standing and has that mean ε, and the sunlight is AM1.5G. The sphere is far smaller than the wavelength, and a value for a range is a mean over photon energy. The dip is the lowest clear local minimum from 390 to 750 nm, and its place is only rough.", "The lowest plasmon is taken as the first energy at which ε₁ rises through zero with an ε₂ under 2, or under 5 if that zero is sharp. The strongest peak of energy loss can lie far higher. Over 8 eV ε₁ often grazes zero, so the plasmon can be many eV wide, and another zero could have counted. Its energy hasn't been tested against measurement."], "structure": {"cell": {"a": 4.426, "c": 10.496}, "sites": [["Sr", "2g", 0, 0.5, 0.2576], ["Zn", "1a", 0, 0, 0], ["Zn", "2g", 0, 0.5, 0.6279], ["Al", "1b", 0.5, 0.5, 0], ["Ge", "1c", 0.5, 0.5, 0.5], ["Ge", "1d", 0, 0, 0.5], ["Ge", "2g", 0, 0.5, 0.8664]], "relaxed_in": "r²SCAN", "starting_structure": "a calculated one from the Alexandria database"}, "values": {"unscreened_plasma_energy_of_free_electrons_eV": 4.95, "least_unscreened_plasma_energy_over_polarisations_eV": 0.83, "polarisation_of_plasmon_and_onset": "across c", "lowest_plasmon_eV": 13.75, "interband_onset_eV": null, "reflectance_percent": {"450 nm": 54, "550 nm": 51, "633 nm": 48, "650 nm": 48}, "permittivity_at_633_nm": {"ε1": 12, "ε2": 18}, "dip_in_reflectance": {"wavelength_nm": 700, "reflectance_percent": 47}, "interband_ε2": {"0.5 eV": 20, "0.75 eV": 13, "1 eV": 12, "1.25 eV": 11, "1.5 eV": 12, "2 eV": 19, "3 eV": 23, "5 eV": 7.2}, "colour_CIELAB": {"L*": 76, "a*": -1, "b*": -4, "C*": 4}, "sunlight_absorbed_by_an_opaque_piece_percent": 43, "daylight_through_a_10_nm_film_percent": 20, "width_of_hyperbolic_range_eV": 0.89, "absorption_of_a_small_sphere_in_water_um2_per_um3": {"400 to 700 nm": 11, "700 to 1350 nm": 6.1}, "mean_interband_ε2_from_800_to_2500_nm": 13}, "ground_state": {"method": "r²SCAN", "program": "dft", "energy_above_hull_meV_per_atom": 27, "magnetic_order": "none"}, "notes_on_the_results": {"notes": ["The free electrons' plasma energy is 4.95 eV (6.0 across c and 0.8 along c). The plasmon is given for light polarised across c, where the crystal conducts best. That polarisation's ε₁ first rises through zero at 1.70 eV, but with an ε₂ of 13 that is too damped to count as a plasmon. The lowest zero that is sharp, or has little loss, is the plasmon at 13.75 eV.", "Up to 8 eV, the mean ε₂ of the transitions between bands has a local peak of 23 at 2.8 eV. For light polarised across c, the ε₂ of the transitions between bands is already over 1 at 0.3 eV, the lowest energy that is looked at, so no onset is given. A clear window, in which it stays under 1 just above the plasmon, is looked for only where the plasmon lies under 5 eV.", "At 633 nm, by axis, ε is 3.5 + 14i across c and 30 + 25i along c. Depending on the polarisation, it reflects 44% across c and 55% along c, a contrast of 10 points by the unrounded values.", "The absorption of a small sphere of it in water has no strong, clear peak between 0.5 and 5 eV, but rises to 60 μm² per μm³ by 5 eV. The sphere's plasmon needs ε₁ near −3.5 and a small ε₂.", "From 0.3 eV, the lowest energy that is looked at, to 1.19 eV the crystal is hyperbolic: ε₁ is negative for one polarisation and positive for another, and in both larger in size than ε₂. The loss matters least at 0.48 eV, where ε is −154 + 61i across c and 22 + 3.9i along c. Its upper end is set by the negative ε₁, and just beyond it ε is −14 + 14i across c."]}, "run_times": {"this_property": ["r²SCAN single point with independent-particle optics (10 atoms, 294 k-points, 147-point k-mesh for the optics, 128 bands, k·p interpolation between the k-points): 88 s on 4 vCPUs (AMD EPYC)."]}}